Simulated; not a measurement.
{"formula": "TaCo3", "space_group": "Pm-3m", "property": "electric field gradients and quadrupole couplings", "method": {"name": "r²SCAN", "program": "dft", "known_error": "In our tests on 74 crystals, none a known magnet or with a U, 83 quadrupole couplings lay typically 10% from the measured ones, but small ones can be far off, and in four salts with nearly degenerate d orbitals Fe's Mössbauer splittings were mostly 1.6 to 3 times too large."}, "notes": ["The gradients are for atoms at rest. Vzz is the tensor's principal value of largest size. A coupling is the size of eQVzz/h, for the isotope's tabulated quadrupole moment Q (Stone, IAEA, INDC(NDS)-0833, 2021).", "Spin–orbit coupling is left out, which can move the gradients at and beside Ta. In our tests it moved some heavy elements' by next to nothing, and Bi's in Bi₂Se₃ by over half.", "The gradients are those of the magnetic state, whose order, uneven filling of the orbitals or slight distortion can give a site a gradient or an asymmetry that the structure's symmetry forbids. Where it makes a site's atoms differ, the largest is given. An NQR line leaves out the hyperfine field of that order, which would split it.", "The remaining notes are on the crystal's structure and ground state.", "A real form can lie above another if it is made at high pressure or temperature. DFT can also misrank two forms, as r²SCAN puts rutile above anatase, and hcp Co above bcc.", "r²SCAN puts the magnetic metals Cr, Fe and Co too low in energy beside many of their compounds, so one that has been made can seem unstable, most of all where that element is among its competing phases.", "r²SCAN can give a metal moments that are too large, or that the real one lacks, and can choose the wrong order."], "caution": "The crystal's structure or ground state is in some doubt; see the notes after the results.", "structure": {"cell": {"a": 3.619}, "sites": [["Ta", "1a", 0, 0, 0], ["Co", "3c", 0, 0.5, 0.5]], "relaxed_in": "r²SCAN", "starting_structure": "a measured one from the Crystallography Open Database"}, "values": {"sites": {"Ta": {"Vzz_1e21_V_per_m2": 0.0}, "Co": {"Vzz_1e21_V_per_m2": -1.7, "asymmetry": 0.0, "Vzz_axis": "along ⟨100⟩", "isotope": "59Co", "quadrupole_coupling_size_MHz": 17.2, "highest_NQR_line_MHz": 3.7}}}, "ground_state": {"method": "r²SCAN", "program": "dft", "energy_above_hull_meV_per_atom": 28, "magnetic_order": "ferromagnetic"}, "notes_on_the_results": {"notes": ["By Löwdin's projections, Co's d orbitals hold 7.88 electrons, and dxy + dx²−y² − (dxz + dyz)/2 − dz² is −0.03, with z along the axis of Vzz. These counts move charge from anions to cations, so they compare only between sites with like neighbours, and to about 0.03 electron. A positive imbalance makes Vzz more positive, but uneven p orbitals, which aren't counted, often outweigh it.", "The remaining notes are on the crystal's structure and ground state.", "Another structure of this formula, a measured one (COD 1538487) in space group R-3m, lies 7 meV per atom below the crystal."]}, "run_times": {"this_property": ["r²SCAN single point with electric field gradients (4 atoms, 21,296 k-points, spin-polarised): 33 s on 16 vCPUs (Intel Xeon).", "r²SCAN single point with electric field gradients (4 atoms, 8,788 k-points, spin-polarised): 37 s on 4 vCPUs (AMD EPYC).", "r²SCAN single point (4 atoms, 5,488 k-points, spin-polarised): 72 s on 4 vCPUs (Intel Xeon).", "Together these used 16 vCPU-minutes."]}}